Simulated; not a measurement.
{"formula": "MnCoSn4", "space_group": "I4/m", "property": "orbital make-up of the electronic states", "method": {"name": "r²SCAN, with Löwdin's projections of the states", "program": "our DFT code", "known_error": "In our tests on 61 crystals, our DFT code and VASP agreed within 0.05 eV on a centre and 1 point on a share nine times in ten, but another choice of orbitals often changes a share by 10 to 60% of itself, and typically moves a centre by 0.1 eV, or by 0.3 for an early metal's d and 0.7 for a metal's p."}, "notes": ["Our DFT code projects the states on free atoms' orbitals, made orthogonal by Löwdin's method, and our own script averages over energy, so counts and shares are approximate.", "A shell's centre is the mean energy of the middle 80% of its filled states, over all its element's atoms, and its marks are the means around their 10% and 90% points. Its count includes its share of the bonds, so a formally empty shell has one too.", "Energies are from the Fermi level, and states are counted down to −12 eV, or −17 for Sn 5s and Sn 5p. A shell may have gaps between its marks, so its centre is a mean and needn't be a level. Weight in a distant band can pull a mark far out, and the centre too.", "Densities of states are of both spins, and are converged to about 5%, except beside narrow peaks and in dips. Those at the Fermi level are averaged over about 0.1 eV, so beside a steep edge they take in its tail.", "The rest of the states lies in shells that aren't named, such as most elements' outer s, or in no orbital, as between the atoms. Most metals' empty p shells aren't projected on, so their neighbours' counts and shares take in part of that weight.", "These states are calculated without spin–orbit coupling, which would split Sn 5p.", "The remaining notes are on the crystal's structure and ground state.", "r²SCAN puts the magnetic metals Cr, Fe and Co too low in energy beside many of their compounds, so one that has been made can seem unstable, most of all where that element is among its competing phases. r²SCAN puts grey tin, the reference for Sn, about 0.1 eV per atom too far below white tin, the metal (against the real difference in Mehl et al., arXiv:2010.07168). So a metal's formation energy can be about 0.1 eV too high for each Sn atom, as our fit to measured intermetallics also finds, with a wide scatter. That changes its energy above the hull only where elemental Sn is a competing phase.", "r²SCAN can give a metal moments that are too large, or that the real one lacks, and can choose the wrong order."], "caution": "The crystal's structure or ground state is in some doubt; see the notes after the results.", "values": {"filled_shells": {"Mn 3d": {"electrons_per_atom": 5.6, "centre_eV": -3.23, "lower_mark_eV": -4.6, "upper_mark_eV": -1.3}, "Co 3d": {"electrons_per_atom": 8.0, "centre_eV": -2.06, "lower_mark_eV": -3.6, "upper_mark_eV": -0.9}, "Sn 5s": {"electrons_per_atom": 1.5, "centre_eV": -7.42, "lower_mark_eV": -10.7, "upper_mark_eV": -2.6}, "Sn 5p": {"electrons_per_atom": 2.7, "centre_eV": -3.78, "lower_mark_eV": -8.7, "upper_mark_eV": -1.0}}, "states_at_the_fermi_level_per_eV_per_atom": 0.22, "mean_states_per_eV_per_atom_in_ranges_from_the_fermi_level": {"−1.5 to 0 eV": 0.62, "−0.3 to 0 eV": 0.24, "0 to 0.3 eV": 0.41, "0 to 1.5 eV": 0.63}, "shares_at_the_fermi_level_percent": {"Sn 5p": 44, "Co 3d": 19, "Mn 3d": 18, "Sn 5s": 13, "the rest": 7}, "states_at_the_fermi_level_per_eV_per_atom_of_its_element": {"Mn 3d": 0.23, "Co 3d": 0.24, "Sn 5s": 0.042, "Sn 5p": 0.14}}, "structure": {"cell": {"a": 6.48, "c": 11.56}, "sites": [["Mn", "2a", 0, 0, 0], ["Mn", "2b", 0, 0, 0.5], ["Co", "4e", 0, 0, 0.2337], ["Sn", "16i", 0.1581, 0.333, 0.3644]], "relaxed_in": "r²SCAN", "starting_structure": "a calculated one from the Alexandria database"}, "ground_state": {"method": "r²SCAN", "program": "our DFT code", "energy_above_hull_meV_per_atom": 136, "magnetic_order": "ferrimagnetic"}, "notes_on_the_results": {"notes": ["Within 1.5 eV of the Fermi level the density of states, per eV and atom and averaged over about 0.1 eV, is highest (1.03) at −1.35 eV. Within 1.5 eV of the Fermi level it is lowest (0.21) at −0.05 eV.", "The remaining notes are on the crystal's structure and ground state.", "The crystal's relaxation began in space group I4/mcm with 12 atoms in the primitive cell, and didn't keep that symmetry.", "Another structure of this formula, one from the Materials Project in space group I422, lies 10 meV per atom below the crystal.", "Against the structure on which the magnetic orders were first compared, the lowest one's relaxation strains the crystal by up to 2.1% and shifts atoms by up to 0.18 Å."]}, "run_times": {"this_property": ["Our DFT code, r²SCAN single point with density of states (12 atoms, 7×7×7 k-mesh, 12×12×12 k-mesh for the density of states, spin-polarised): 95 s on 16 vCPUs (AMD EPYC)."]}}